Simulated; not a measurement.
{"formula": "C7H6O4", "space_group": "P-1", "property": "spin–orbit splittings at the band edges", "method": {"name": "r²SCAN with spin–orbit coupling", "program": "dft", "known_error": "In our tests on 11 semiconductors with no atom heavier than tellurium, r²SCAN's split-off energies were typically 5% under the measured ones (in Carrier and Wei, arXiv:cond-mat/0403409), while its gaps are usually too narrow, and its spin splittings have had only one test against measurement (Sakano et al., arXiv:1205.3005)."}, "notes": ["The bands, and so the gap, were made self-consistent with spin–orbit coupling, with no atom moved.", "The crystal has an inversion, which with time reversal keeps every level twofold, so no band's spins are split.", "Coordinates of k are in the reciprocal axes of the conventional cell.", "The remaining notes are on the crystal's structure and ground state.", "In a crystal of molecules, the gap in r²SCAN+rVV10 was typically 35 to 45% narrower than by G₀W₀ in our tests."], "values": {"r²SCAN_gap_without_the_coupling_eV": 2.6, "r²SCAN_gap_with_the_coupling_eV": 2.6, "valence_top_at": "zone-boundary point k = (0.5, 0, 0.5)", "conduction_bottom_at": "zone-boundary point k = (0.5, 0, 0.5)", "valence_spin_splitting_meV": 0, "valence_spin_splitting_coefficient_α_eV_Å": 0, "conduction_spin_splitting_meV": 0, "conduction_spin_splitting_coefficient_α_eV_Å": 0}, "structure": {"cell": {"a": 8.225, "b": 9.299, "c": 9.778, "alpha": 67.27, "beta": 68.44, "gamma": 65.69}, "sites": [["C", "2i", 0.0147, 0.1972, 0.4669], ["C", "2i", 0.045, 0.6354, 0.6092], ["C", "2i", 0.0458, 0.1473, 0.0784], ["C", "2i", 0.0717, 0.46, 0.3424], ["C", "2i", 0.1313, 0.2616, 0.0433], ["C", "2i", 0.1279, 0.9829, 0.1487], ["C", "2i", 0.1869, 0.1252, 0.4961], ["C", "2i", 0.2278, 0.5561, 0.6389], ["C", "2i", 0.247, 0.3842, 0.3711], ["C", "2i", 0.2935, 0.934, 0.1855], ["C", "2i", 0.2995, 0.2145, 0.0795], ["C", "2i", 0.3035, 0.2192, 0.4482], ["C", "2i", 0.3807, 0.0492, 0.1535], ["C", "2i", 0.391, 0.3347, 0.0419], ["H", "2i", 0.0788, 0.8726, 0.495], ["H", "2i", 0.084, 0.8153, 0.9498], ["H", "2i", 0.1039, 0.3444, 0.7332], ["H", "2i", 0.0707, 0.3885, -0.0139], ["H", "2i", 0.0647, 0.89, 0.1765], ["H", "2i", 0.2311, -0.0038, 0.5574], ["H", "2i", 0.3056, 0.5927, 0.2907], ["H", "2i", 0.3708, 0.564, 0.96], ["H", "2i", 0.4406, 0.5952, 0.6343], ["H", "2i", 0.4382, 0.1655, 0.4721], ["H", "2i", 0.4155, 0.9127, 0.8407], ["H", "2i", 0.491, 0.746, 0.2678], ["O", "2i", 0.0265, 0.6209, 0.2692], ["O", "2i", 0.2907, 0.4049, 0.6898], ["O", "2i", 0.303, 0.4869, 0.9782], ["O", "2i", 0.3199, 0.6566, 0.6072], ["O", "2i", 0.3638, 0.4735, 0.3215], ["O", "2i", 0.369, 0.773, 0.2532], ["O", "2i", 0.4614, 0.007, 0.8037], ["O", "2i", 0.4565, 0.7043, 0.9315]], "relaxed_in": "r²SCAN+rVV10", "starting_structure": "a measured one from the Crystallography Open Database"}, "ground_state": {"method": "r²SCAN+rVV10", "program": "dft", "energy_above_hull_meV_per_atom": 173, "magnetic_order": "none"}, "notes_on_the_results": {"notes": ["Without the coupling, neither edge is a threefold level that lies clear of the other bands, so no split-off energy is given.", "The remaining notes are on the crystal's structure and ground state.", "Its volume ends 8% smaller than in the measured structure from which it began. The calculation leaves out thermal and zero-point expansion."]}, "run_times": {"this_property": ["r²SCAN single point, 2 runs (68 atoms): 15 s (3×3×3 k-mesh) and 18 s (80 k-points) on 16 vCPUs.", "r²SCAN single point with band energies, 3 runs (68 atoms, 3×3×3 k-mesh): from 12 s (bands at 24 k-points) to 22 s (bands at 97 k-points) on 16 vCPUs (AMD EPYC), summing to 47 s.", "r²SCAN+SOC single point with band energies (68 atoms, 3×3×3 k-mesh, with a search for the band edges over many further k-points): 45 s on 16 vCPUs (Intel Xeon).", "Together these used 33 vCPU-minutes."]}}